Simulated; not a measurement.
{"formula": "ZrMnGe", "space_group": "Pnma", "property": "relaxed structure and formation energy", "method": {"name": "r²SCAN", "program": "dft", "known_error": "On magnetic metals in our tests, it missed measured formation enthalpies by 0.08 eV per atom and volumes by 2% on average. Its competing phases and elements may have used one too. Put on one zero, their energies agreed within 0.13 meV per atom in nine of ten, but about one magnetic run in fifty ended in another state."}, "notes": ["A learned potential took the relaxation's first steps, and DFT finished it. No distortion of lower symmetry was looked for, except any that an order of spins or orbitals brings, so the crystal may be unstable against one.", "The hull is built from a list of measured and predicted phases of these elements, in the same method. Most of those were relaxed by a learned potential and then loosely by DFT, which in a few left the potential's cell as it was.", "In our tests the cohesive energies of 22 transition metals missed by 0.4 eV per atom on average, and a compound carries its elements' errors in proportion.", "The states at the Fermi level are averaged over about 0.1 eV.", "The formation energy is relative to ω-Zr (lower in r²SCAN than its usual form), antiferromagnetic δ-Mn (lower in r²SCAN than its usual form) and diamond Ge.", "A real form can lie above another if it is made at high pressure or temperature. DFT can also misrank two forms, as r²SCAN puts rutile above anatase, and hcp Co above bcc.", "r²SCAN can give a metal moments that are too large, or that the real one lacks, and can choose the wrong order.", "r²SCAN's large moments on Mn made several metals' volumes over 5% too large in our tests."], "caution": "Some of these results are doubtful; see the notes after them.", "values": {"formation_energy_eV_per_atom": -0.706, "energy_above_hull_meV_per_atom": 6, "cohesive_energy_eV_per_atom": 4.97, "band_gap_eV": 0.0, "states_at_fermi_level_per_eV_per_atom": 0.26, "unenhanced_sommerfeld_coefficient_mJ_per_K2_per_mol_of_atoms": 0.61, "density_g_per_cm3": 7.1, "volume_Å3_per_atom": 17.06, "magnetic_order": "antiferromagnetic", "kind_of_order_is_decided_in_this_method": true, "net_moment_μB_per_formula_unit": 0.0, "dimensions_of_bonding": 3, "is_polar": false, "nearest_neighbours_Å": {"Mn–Ge": 2.53, "Zr–Ge": 2.79}, "neighbours": {"Zr": "5 Ge (2 at 2.79, 2 at 2.84 and 1 at 2.89 Å), 6 Mn (4 at 3.07, 1 at 3.13 and 1 at 3.14 Å) and 4 Zr (2 at 3.41 and 2 at 3.52 Å)", "Mn": "4 Ge (2 at 2.53, 1 at 2.56 and 1 at 2.58 Å), 2 Mn at 2.90 Å and 6 Zr (4 at 3.07, 1 at 3.13 and 1 at 3.14 Å) [distorted cuboctahedron]", "Ge": "4 Mn (2 at 2.53, 1 at 2.56 and 1 at 2.58 Å) and 5 Zr (2 at 2.79, 2 at 2.84 and 1 at 2.89 Å)"}, "shortest_distances_of_other_pairs_Å": {"Ge–Ge": 3.83}, "lowest_mixture_of_other_formulas": [{"formula": "Zr3Mn4Ge4", "space_group": "Immm", "share_of_atoms": 0.458, "formation_energy_eV_per_atom": -0.569, "structure_is_from": "Alexandria"}, {"formula": "Zr5Ge4", "space_group": "P4_12_12", "share_of_atoms": 0.375, "formation_energy_eV_per_atom": -0.921, "structure_is_from": "the Materials Project"}, {"formula": "Mn", "share_of_atoms": 0.167}], "energy_above_that_mixture_meV_per_atom": -99}, "structure": {"cell": {"a": 6.646, "b": 3.912, "c": 7.876}, "sites": [["Zr", "4c", 0.0257, 0.25, 0.1756], ["Mn", "4c", 0.1447, 0.25, 0.5606], ["Ge", "4c", 0.268, 0.25, 0.8712]], "relaxed_in": "r²SCAN", "before_relaxation": {"source": "a calculated one from the Materials Project", "space_group": "Pnma", "cell": {"a": 6.778, "b": 3.87, "c": 7.837}, "sites": [["Zr", "4c", 0.0348, 0.25, 0.1766], ["Mn", "4c", 0.1319, 0.25, 0.5572], ["Ge", "4c", 0.2553, 0.25, 0.8696]]}}, "notes_on_the_results": {"notes": ["The crystal lies 6 meV per atom above another structure of this formula, one built by analogy with a form of HfMnGe, in space group P-62m. That structure has a formation energy of −0.711 eV per atom and 17.2 Å³ per atom, and is listed with 9 atoms in its primitive cell. On its own mesh of k-points, that structure's gap is zero in r²SCAN.", "The relaxed crystal is itself among the listed phases, one from the Materials Project, and the Materials Project or the COD lists a sample in its space group.", "Against the structure on which the magnetic orders were first compared, the lowest one's relaxation strains the crystal by up to 1.9% and shifts atoms by up to 0.09 Å.", "It has no gap, as the valence and conduction bands overlap, by at least 0.31 eV."]}, "run_times": {"relaxation_and_ground_state": ["r²SCAN single point, 15 runs (spin-polarised): from 14 s (12 atoms, 54 k-points) to 2.0 min (12 atoms, 224 k-points, light settings) on 4 vCPUs, summing to 14 min.", "r²SCAN single point, 2 runs (24 atoms, spin-polarised, light settings): 21 s (120 k-points) and 41 s (5×5×5 k-mesh) on 16 vCPUs (AMD EPYC).", "r²SCAN single point (24 atoms, 120 k-points, spin-polarised, light settings): 3 s on one H100 GPU.", "r²SCAN relaxation, 2 runs (12 atoms, 200 k-points, spin-polarised, 6 steps): 1.8 to 2.6 min each on 4 vCPUs (Intel Xeon).", "r²SCAN single point with band energies (12 atoms, 450 k-points, bands at 210 k-points, spin-polarised): 5 s on one H100 GPU.", "r²SCAN single point with band energies (12 atoms, 450 k-points, bands at 618 k-points, spin-polarised): 2.2 min on 16 vCPUs (Intel Xeon).", "r²SCAN single point with band energies, 2 runs (12 atoms, 450 k-points, spin-polarised): 1.9 min (bands at 22 k-points) and 4.0 min (bands at 18 k-points) on 4 vCPUs.", "Together these used 2.5 vCPU-hours and 8 s of an H100."]}}